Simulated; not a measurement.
{"material": "amorphous Al₆₉Sr₂₅Si₆ oxide", "family": "silicate, aluminate and oxynitride glasses", "design": {"Al": 69, "Mg": 0, "Sr": 25, "La": 0, "Y": 0, "Sc": 0, "Ta": 0, "Ti": 0, "nitrogen": 0}, "nominal_atomic_percent": {"Al": 28.69, "Sr": 10.39, "Si": 2.5, "O": 58.42}, "method": "A learned potential (a NEP fitted to r²SCAN) cooled 15 melts of about 398 atoms from 3260 K at 7 K/ps in LAMMPS. Its dynamics became unstable in 1 more. Anions were kept from pairing in the melts, and any percentage of N in the name is of the anions. The densities and neighbours are the potential's, at 300 K, over the 15 that stayed amorphous. The mean coordination counts the anions around a cation, which lie within 2.4 Å of Al, 2.1 Å of Si and 3.3 Å of Sr. The neighbours are counted in the same way. The rest are means over small cells, which the potential quenched faster. r²SCAN in the DFT code relaxed the atoms without spin, in a cell whose volume the potential had set, and HSE06 was run on the result. A gap lies between a cell's highest filled and lowest empty levels at Γ, so tail and defect states count. The formation energy is from the elements' crystals and O₂ and N₂ molecules, with no correction. The quench is many orders of magnitude faster than any real melt's, and the glass has no hydrogen or pores, so a deposited film may be denser or lighter. This composition may crystallise or unmix when it is really melted.", "check_against_measurements": {"summary": "This method's density was compared with 56 measurements on bulk silicate, aluminate and oxynitride glasses, of which 23 were new after the potential's last refit. It was 4% low on average and 11% low at worst, in the only glass with Ta, and a change between two glasses was off by 3.7% (root mean square). Only one glass had Ti, and every one with nitrogen also had Mg, Sr, Sc, Y or La. The number density is the same quantity over the known mean mass, so it has the same errors. No deposited film was compared, and nor was any gap, formation energy or coordination number.", "properties": {"density": {"bar": "met", "least_change_taken_as_resolved": "8%"}, "number density": {"bar": "met", "least_change_taken_as_resolved": "8%"}}}, "density_g_per_cm3": {"mean": 3.261, "standard_error": 0.009}, "atoms_per_nm3": {"mean": 73.0, "standard_error": 0.204}, "mean_coordination": {"mean": 4.851, "standard_error": 0.013}, "formation_energy_ev_per_atom": {"mean": -3.182, "standard_error": 0.006}, "r2scan_gap_ev": {"mean": 4.009, "standard_error": 0.088}, "hse06_gap_ev": {"mean": 5.047, "standard_error": 0.09}, "each_glass_density_g_per_cm3": [3.24, 3.256, 3.29, 3.265, 3.277, 3.228, 3.294, 3.197, 3.323, 3.249, 3.208, 3.291, 3.252, 3.286, 3.259], "neighbours": {"Al": {"O": {"number": 4.128, "distance_angstrom": 1.787}}, "Si": {"O": {"number": 4.0, "distance_angstrom": 1.635}}, "Sr": {"O": {"number": 7.047, "distance_angstrom": 2.701}}}, "small_cells": {"asked": 6, "relaxed": 6, "with_hse06": 6, "whose_relaxation_ended_early": 0, "with_crystalline_order": 0}, "run_times": ["a learned potential's quench at 7 K/ps in LAMMPS, 4 melts to a run, 4 runs (397 to 399 atoms): 2,325 to 3,598 s each on 4 vCPUs (AMD EPYC, Intel Xeon).", "a learned potential's quench of 6 small cells in LAMMPS (77 atoms): 228 s on 4 vCPUs (AMD EPYC).", "r²SCAN relaxation, 6 runs (77 to 82 atoms): 25 to 103 s each on 16 vCPUs (AMD EPYC, Intel Xeon).", "r²SCAN single point, 6 runs (77 to 82 atoms): 7 to 16 s each on 16 vCPUs (AMD EPYC, Intel Xeon).", "HSE06 single point, 6 runs (77 to 82 atoms): 13 to 70 s each on 16 vCPUs (AMD EPYC, Intel Xeon)."]}